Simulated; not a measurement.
{"material": "amorphous Al₅₇Si₃₃B₁₀ oxide", "family": "silicate glasses and oxynitrides", "design": {"base": "Al", "second": "B", "second_percent": 10, "third": "Si", "third_percent": 33, "fourth": null, "fourth_percent": 0, "nitrogen": 0}, "nominal_atomic_percent": {"Al": 21.39, "B": 3.75, "O": 62.48, "Si": 12.38}, "method": "The learned potential PET-MAD-S 1.6 cooled 6 melts of about 100 atoms (starting temperature 4000 to 4300 K) at 110 to 120 K/ps, with its pressure corrected to DFT's, to 45% of their starting temperature, and then to 300 K in a few ps. r²SCAN+rVV10 then relaxed each glass's atoms and volume at 0 K. Springs kept the hot anions from pairing. So fast a quench leaves more disorder than a real glass has, and the composition may really crystallise or unmix. VASP then calculated the cells in r²SCAN+rVV10 at one k-point, without spin. A cell counts as relaxed if no force is over 0.15 eV/Å. A learned potential proposes how the ions follow a strain or a field, and directions in which it slides are pinned. That can leave one cell's modulus a fifth too high. The moduli are Voigt's averages, an upper bound. Neighbours are counted within 1.32 times the cation's usual distance to its three nearest anions, and their means are over the cations. The mean bond length averages each kind of bond's median. The formation energy is from the elements' crystals and molecules, whose runs had their own cutoff and k-meshes, with no correction. The electrons' responses are plain r²SCAN's. The spectrum is of independent electrons on a finer mesh, with the empty bands raised by HSE06's shift. Tauc's line is fitted where α is 30,000 to 200,000 per cm, and no gap is given where it ends well below the cells' lowest transitions. The index is at 633 nm, from ε∞ in a finite field, with that spectrum's dispersion.", "check_against_measurements": {"summary": "Against measurements on dense films and bulk glasses of oxides and oxynitrides, this method's mean error, and its root-mean-square error in a change, were: density 1% low and 5% (45 cases); Young's modulus 18% low and 21% (29 cases); index 1% high and 3% (34 cases); dielectric constant κ 3% low and 37% (76 cases); Tauc gap 13% low and 23% (31 cases, and 1 with no value). Over amorphous materials of all sorts, they were 1% high and 2% for 50 bond lengths, and 1% high and 13% for 53 coordination numbers. No formation energy or thermal conductivity was compared.", "properties": {"density": {"bar": "met", "least_change_taken_as_resolved": "12%"}, "Young's modulus": {"bar": "missed, with an error in a change of 21% (23% among films), against a bar of 11% and 64% for predicting no change", "least_change_taken_as_resolved": "26%"}, "refractive index": {"bar": "missed, with an error in a change of 4.1% among films, against a bar of 3.5% and 19% for predicting no change", "least_change_taken_as_resolved": "7%"}, "dielectric constant κ": {"bar": "missed, with an error in a change of 37% (45% among films), against a bar of 15% and 90% for predicting no change", "least_change_taken_as_resolved": "45%"}, "Tauc gap": {"bar": "missed, with an error in a change of 23%, against a bar of 9% and 39% for predicting no change", "least_change_taken_as_resolved": "26%"}, "mean bond length": {"bar": "missed, with an error in a change of 2.7% among films, against a bar of 2% and 22% for predicting no change", "least_change_taken_as_resolved": "4%"}, "mean coordination number": {"bar": "missed, with an error in a change of 13% (15% among films), against a bar of 10% and 69% for predicting no change", "least_change_taken_as_resolved": "17%"}}}, "density_g_per_cm3": {"mean": 2.679, "standard_error": 0.02, "cells": 6}, "youngs_modulus_gpa": {"mean": 102.343, "standard_error": 5.193, "cells": 6}, "refractive_index": {"mean": 1.575, "standard_error": 0.006, "cells": 4}, "static_dielectric_constant": {"mean": 5.903, "standard_error": 0.051, "cells": 4}, "tauc_gap_ev": {"mean": 6.217, "standard_error": 0.081, "cells": 4}, "mean_coordination": {"mean": 4.199, "standard_error": 0.049, "cells": 6}, "mean_bond_length_angstrom": {"mean": 1.718, "standard_error": 0.006, "cells": 6}, "formation_energy_ev_per_atom": {"mean": -3.024, "standard_error": 0.004, "cells": 6}, "reuss_lower_bound_on_youngs_modulus_gpa": 95.448, "neighbours": {"Al": {"O": {"number": 4.512, "median_distance_angstrom": 1.808}}, "B": {"O": {"number": 3.043, "median_distance_angstrom": 1.371}}, "O": {"Al": {"number": 1.548, "median_distance_angstrom": 1.808}, "B": {"number": 0.186, "median_distance_angstrom": 1.371}, "Si": {"number": 0.79, "median_distance_angstrom": 1.624}}, "Si": {"O": {"number": 4.014, "median_distance_angstrom": 1.624}}}, "spectrum": {"note": "Near and below the gap it includes the defect states that so fast a quench leaves.", "photon_energy_ev": [5.2, 5.7, 6.2, 6.7, 7.2, 7.7, 8.2, 8.7, 9.2], "epsilon_2": [0.0, 0.004, 0.019, 0.057, 0.152, 0.273, 0.44, 0.649, 0.863]}, "notes_on_the_results": {"remarks": ["HSE06's highest filled and lowest empty levels at Γ, which may be a defect's, lie 5.86, 5.56, 5.97, 5.68 eV apart in the cells. It puts the six levels on each side of the gap 1.16 eV further apart, on average, than r²SCAN does.", "Tauc's line is fitted to the cells' mean r²SCAN spectrum of independent electrons, raised by that much, where α is 30,000 to 200,000 cm⁻¹. α first reaches 10,000 cm⁻¹ at 6.65 eV and 100,000 cm⁻¹ at 8.20 eV.", "The cells' own indices are 1.565, 1.565, 1.580, 1.588, and those cells' mean density is 2.671 g/cm³."]}, "run_times": ["melt and quench on the learned potential PET-MAD-S 1.6 (with VASP's single points, to correct its pressure), 6 runs (96 to 104 atoms): 8,415 to 8,962 s each on 4 vCPUs (AMD EPYC).", "r²SCAN+rVV10 relaxation in VASP, 6 runs (96 to 104 atoms): 283 to 625 s each on 16 vCPUs (AMD EPYC, Intel Xeon).", "r²SCAN response to a field in VASP, 4 runs (96 to 101 atoms): 883 to 2,445 s each on 16 vCPUs (AMD EPYC).", "r²SCAN response to a field in VASP (again, by damped steps, as the Born charges had missed their sum rule) (101 atoms): 1,943 s on 16 vCPUs (AMD EPYC).", "r²SCAN+rVV10 force constants in VASP, 4 runs (96 to 101 atoms): 429 to 673 s each on 16 vCPUs (AMD EPYC, Intel Xeon).", "r²SCAN+rVV10 elastic constants in VASP, 6 runs (96 to 104 atoms): 605 to 967 s each on 16 vCPUs (AMD EPYC, Intel Xeon).", "HSE06 levels in VASP, 4 runs (96 to 101 atoms): 118 to 162 s each on 16 vCPUs (AMD EPYC, Intel Xeon).", "r²SCAN optical spectrum in VASP, 4 runs (96 to 101 atoms): 398 to 570 s each on 16 vCPUs (AMD EPYC, Intel Xeon)."]}